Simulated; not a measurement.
{"formula": "LaFeNiSi2", "space_group": "I-4m2", "property": "plasma frequency and Fermi velocity", "method": {"name": "r²SCAN", "program": "The DFT code and BoltzTraP2 26.3.1", "known_error": "In our tests on 28 metals, its plasma frequencies missed the measured ones by 13% in the median and were mostly too high, most of all in the magnets Fe and FeSn, at 1.7 and 2.6 times the measured."}, "notes": ["BoltzTraP2 interpolated the bands from 538 irreducible k-points. The sums over the Fermi surface are at 300 K, without spin–orbit coupling, averaged over magnetic domains. The plasma frequency is Drude's, unscreened. All electrons are taken to have one mean free path λ, which isn't calculated. Correlations that make electrons heavier are left out.", "These are the figures of the magnetic order that is given, and can change much with that order.", "The remaining notes are on the crystal's structure and ground state.", "r²SCAN puts the magnetic metals Cr, Fe and Co too low in energy beside many of their compounds, so one that has been made can seem unstable, most of all where that element is among its competing phases.", "r²SCAN can give a metal moments that are too large, or that the real one lacks, and can choose the wrong order."], "values": {"plasma_frequency_eV": 2.46, "rms_fermi_velocity_1e5_m_per_s": 2.25, "resistivity_times_mean_free_path_1e-16_ohm_m2": 19.5, "lowest_plasma_frequency_eV": 2.24, "highest_plasma_frequency_eV": 2.56, "resistivity_times_mean_free_path_along_best_axis_1e-16_ohm_m2": 18.0, "resistivity_times_mean_free_path_along_worst_axis_1e-16_ohm_m2": 23.6}, "structure": {"cell": {"a": 4.114, "c": 9.845}, "sites": [["La", "2a", 0, 0, 0], ["Fe", "2c", 0, 0.5, 0.25], ["Ni", "2d", 0, 0.5, 0.75], ["Si", "4e", 0, 0, 0.3641]], "relaxed_in": "r²SCAN", "starting_structure": "a calculated one from the Alexandria database"}, "ground_state": {"method": "r²SCAN", "program": "dft", "energy_above_hull_meV_per_atom": 34, "magnetic_order": "antiferromagnetic"}, "notes_on_the_results": {"notes": ["The plasma frequency is 2.56 eV in the ab plane and 2.24 along c, with a root mean square of 2.46. On their own k-mesh, these sums have 0.77 states per eV and atom at the Fermi level.", "The resistivity times λ is 18.0 × 10⁻¹⁶ Ω m² in the ab plane and 23.6 along c, with a harmonic mean of 19.5."]}, "run_times": {"this_property": ["r²SCAN single point with band energies, 5 runs (10 atoms, 576 k-points, spin-polarised): from 23 s (bands at 84 k-points) to 49 s (bands at 538 k-points) on 16 vCPUs (AMD EPYC), summing to 3.0 min.", "BoltzTraP2, band interpolation and Boltzmann transport, 3 runs (10 atoms, 10 bands): from 3 s (84 irreducible k-points) to 5 s (538 irreducible k-points) on 4 vCPUs (AMD EPYC), summing to 12 s.", "Together these used 49 vCPU-minutes."]}}